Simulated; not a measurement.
{"material": "amorphous Si₅₅K₃₀P₁₅ oxide", "nominal_atomic_percent": {"K": 11.43, "O": 61.9, "P": 5.71, "Si": 20.95}, "how_its_cells_were_made": "The learned potential PET-MAD-S 1.6 cooled 6 melts of about 101 atoms (starting temperature 3500 to 4400 K) at 78 to 98 K/ps, with its pressure corrected to DFT's, to 45% of their starting temperature, and then to 300 K in a few ps. VASP, in r²SCAN+rVV10 without spin, then relaxed each glass's atoms and volume at 0 K. Springs kept the hot anions from pairing. So fast a quench leaves more disorder than a real glass has, and the composition may really crystallise or unmix.", "cell": "Number 5 of 6. One cell's values scatter about the glass's.", "atoms_in_the_cell": {"K": 10, "O": 62, "P": 6, "Si": 21}, "structure": {"method": "A learned potential's quench, last relaxed in r²SCAN+rVV10 by our DFT code.", "cubic_cell_side_angstrom": 11.435, "positions_angstrom": {"K": [[6.62, 0.42, 4.18], [3.69, 5.28, 4.03], [6.56, 8.22, 0.95], [9.49, 5.5, 0.39], [0.58, 1.83, 5.37], [8.11, 0.99, 11.15], [0.64, 1.09, 9.68], [5.45, 3.78, 0.94], [4.99, 2.67, 6.32], [6.68, 9.44, 8.08]], "O": [[9.72, 10.38, 1.53], [5.07, 8.06, 3.34], [6.13, 4.94, 5.4], [4.1, 8.85, 7.95], [2.95, 4.86, 1.41], [7.95, 6.71, 8.81], [3.6, 6.19, 9.92], [2.5, 9.68, 1.99], [2.13, 2.16, 2.77], [10.39, 3.18, 3.58], [2.08, 10.08, 9.07], [8.49, 4.61, 4.56], [5.73, 5.35, 8.68], [0.32, 8.96, 0.68], [10.99, 10.8, 3.63], [1.51, 2.23, 7.77], [10.76, 4.3, 5.91], [1.95, 0.5, 0.7], [0.36, 4.62, 1.71], [6.75, 5.95, 11.15], [8.35, 1.87, 8.46], [1.31, 5.4, 11.0], [1.71, 8.25, 7.2], [11.3, 8.32, 4.63], [3.27, 1.02, 4.76], [1.65, 3.03, 0.27], [10.87, 10.31, 6.22], [1.28, 7.55, 9.65], [9.36, 1.38, 6.18], [8.1, 6.38, 6.21], [5.36, 1.24, 11.06], [10.16, 3.79, 8.37], [10.07, 7.85, 2.31], [8.89, 3.03, 1.26], [8.53, 10.14, 3.77], [6.01, 8.59, 5.71], [7.04, 0.46, 6.84], [4.4, 10.16, 4.61], [7.86, 4.18, 9.55], [2.61, 7.62, 0.41], [11.09, 9.37, 8.63], [7.9, 3.97, 6.91], [9.2, 8.34, 11.28], [1.21, 7.42, 2.64], [3.56, 7.99, 5.37], [4.8, 2.72, 3.41], [2.63, 3.76, 5.86], [9.12, 11.04, 8.01], [4.5, 11.22, 9.17], [1.12, 4.87, 7.81], [3.28, 11.07, 6.88], [9.18, 0.95, 2.88], [3.69, 6.33, 7.32], [10.71, 5.89, 3.88], [9.05, 8.55, 7.23], [4.09, 10.49, 0.07], [4.01, 0.41, 2.34], [1.7, 10.31, 4.91], [3.51, 3.96, 8.38], [11.22, 1.67, 1.57], [6.4, 10.39, 10.58], [10.33, 6.29, 7.63]], "P": [[5.19, 11.26, 10.63], [7.55, 4.99, 5.75], [9.54, 10.88, 3.0], [8.44, 0.84, 7.2], [4.92, 8.62, 4.71], [1.59, 4.54, 0.88]], "Si": [[1.36, 1.86, 1.38], [9.89, 2.36, 2.24], [7.01, 5.61, 9.66], [2.24, 6.67, 10.6], [10.03, 9.79, 7.49], [11.03, 4.82, 7.43], [1.66, 8.42, 1.44], [3.62, 1.71, 3.31], [8.59, 3.47, 8.32], [8.88, 6.97, 7.53], [10.14, 8.83, 0.96], [10.14, 4.5, 4.45], [2.18, 3.6, 7.37], [4.13, 5.41, 8.59], [3.15, 10.94, 5.28], [3.14, 10.99, 1.29], [3.49, 10.33, 8.29], [11.18, 7.32, 3.35], [0.16, 9.87, 4.86], [3.28, 7.81, 6.96], [1.15, 8.78, 8.65]]}}, "density": {"method": "The volume that VASP's r²SCAN+rVV10 gave after the learned potential's quench.", "known_error": "It was 4% from the measured density (root mean square) in 45 oxide glasses and dense films.", "g_per_cm3": 2.4}, "thermal_conductivity": {"method": "Calculated by the harmonic theory of Allen and Feldman, in r²SCAN+rVV10 without spin, by our plane-wave PAW DFT code. That relaxed the cell's atoms again at its volume, to 0.003 eV/Å, and found its force constants by perturbation theory, at 500 eV and Γ. They were interpolated to 4×4×4 wavevectors, with the long-ranged forces of the Born charges. A mode's diffusivity sums its couplings to the others by the heat flux, and we gave that sum's delta function a Gaussian's standard deviation of 1.4 meV, which is four spacings of the lower half of the modes. The modes have Bose–Einstein statistics, and the structure is frozen at every temperature. Anharmonicity, the long free paths of sound waves, any electrons' heat and a film's interfaces are left out.", "known_error": "It usually reads low, and it failed its check on films. For about 55 bulk oxide glasses at room temperature, it gave a median 0.8 of the measured value, and 0.65 to 1.1 for eight in ten. About a quarter of those were measured as diffusivities, which we multiplied by our own heat capacities. For 19 oxide and nitride films the median was 0.8 too, but that range was 0.5 to 1.6, and it predicted the changes between one laboratory's films no better than assuming none. In–Zn and In–Ga–Zn oxides read 0.45 to 0.75, and no oxide of Hf or Zr could be checked. Other temperatures are nearly unchecked, and the cold values can be much lower still, as Si₃N₄'s was at 100 K.", "at_300_k_w_per_m_k": 0.584, "along_x_y_and_z_at_300_k_w_per_m_k": [0.517, 0.715, 0.521], "by_temperature_w_per_m_k": {"100 K": 0.337, "150 K": 0.432, "200 K": 0.498, "250 K": 0.547, "300 K": 0.584, "400 K": 0.638, "500 K": 0.674, "600 K": 0.698}}, "dielectric_response": {"method": "Perturbation theory in r²SCAN+rVV10 by our DFT code, on a shifted 2×2×2 mesh, with the ions' part from the harmonic modes at Γ. One soft mode can dominate that part in a cell.", "known_error": "These weren't themselves checked against measurements. In 356 oxide cells both constants were a median 2% above those of a method in VASP, whose static constant erred by about 25% against measured oxides. That one was 1.6 to 1.8 times too high for five of nine films with much La or Zr, and only 0.4 to 0.6 of the four highest measured constants, those of Nb₂O₅, SrTa₂O₆, LaLuO₃ and a bismuth borate.", "electronic_dielectric_constant": 2.23, "static_dielectric_constant": 5.65, "mean_born_charges_e": {"K": 1.19, "O": -1.56, "P": 3.2, "Si": 3.13}}, "run_times": ["r²SCAN+rVV10 relaxation, perturbation theory with a field and Allen–Feldman sums in our DFT code (99 atoms): 454 s on 16 vCPUs (AMD EPYC)."]}